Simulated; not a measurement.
{"formula": "KHTeO3", "space_group": "P-1", "property": "orbital make-up of the electronic states", "method": {"name": "r²SCAN, with Löwdin's projections of the states", "program": "our DFT code", "known_error": "In our tests on 61 crystals, our DFT code and VASP agreed within 0.05 eV on a centre and 1 point on a share nine times in ten, but another choice of orbitals often changes a share by 10 to 60% of itself, and typically moves a centre by 0.1 eV, or by 0.3 for an early metal's d and 0.7 for a metal's p."}, "notes": ["Our DFT code projects the states on free atoms' orbitals, made orthogonal by Löwdin's method, and our own script averages over energy, so counts and shares are approximate.", "A shell's centre is the mean energy of the middle 80% of its filled states, over all its element's atoms, and its marks are the means around their 10% and 90% points. Its count includes its share of the bonds, so a formally empty shell has one too.", "What a shell has below the lowest energy that is counted, as in the 2s bands of N, O and F, is left out, so its count can be short.", "Energies are from the valence-band top, and states are counted down to −12 eV, or −17 for K 3p and Te 5s. A shell may have gaps between its marks, so its centre is a mean and needn't be a level. Weight in a distant band can pull a mark far out, and the centre too.", "The shares of the highest filled and the lowest empty state are means over any states that are degenerate with them. Those within 0.3 eV can differ, since a flatter band nearby can outweigh that state.", "The rest of the states lies in shells that aren't named, such as most elements' outer s, or in no orbital, as between the atoms. Most metals' empty p shells aren't projected on, so their neighbours' counts and shares take in part of that weight.", "These states are calculated without spin–orbit coupling, which would split Te 5p.", "The remaining notes are on the crystal's structure and ground state.", "The gap in r²SCAN is typically 20 to 30% too narrow, by our tests."], "caution": "The crystal's structure or ground state is in some doubt; see the notes after the results.", "structure": {"cell": {"a": 5.624, "b": 6.772, "c": 6.655, "alpha": 118.25, "beta": 115.81, "gamma": 80.6}, "sites": [["K", "2i", 0.0673, 0.313, 0.2099], ["H", "2i", 0.4462, 0.597, 0.8504], ["Te", "2i", 0.3579, 0.0959, 0.6993], ["O", "2i", 0.2616, 0.3604, 0.6749], ["O", "2i", 0.2923, 0.9268, 0.2758], ["O", "2i", 0.4783, 0.247, 0.0711]], "relaxed_in": "r²SCAN", "starting_structure": "a calculated one from the Alexandria database"}, "values": {"filled_shells": {"K 3p": {"electrons_per_atom": 6.0, "centre_eV": -11.8, "lower_mark_eV": -11.9, "upper_mark_eV": -11.7}, "H 1s": {"electrons_per_atom": 0.3, "centre_eV": -6.2, "lower_mark_eV": -9.5, "upper_mark_eV": -3.0}, "Te 5s": {"electrons_per_atom": 1.3, "centre_eV": -8.18, "lower_mark_eV": -10.2, "upper_mark_eV": -0.9}, "Te 5p": {"electrons_per_atom": 2.0, "centre_eV": -3.94, "lower_mark_eV": -6.5, "upper_mark_eV": -1.1}, "O 2p": {"electrons_per_atom": 5.1, "centre_eV": -2.44, "lower_mark_eV": -6.2, "upper_mark_eV": -0.8}}, "shares_within_0.3_eV_of_the_valence_band_top_percent": {"O 2p": 72, "Te 5p": 14, "Te 5s": 11, "the rest": 4}, "shares_within_0.3_eV_of_the_conduction_band_bottom_percent": {"Te 5p": 52, "O 2p": 23, "Te 5s": 4, "H 1s": 1, "the rest": 19}, "shares_of_the_highest_filled_state_percent": {"O 2p": 71, "Te 5p": 14, "Te 5s": 12, "the rest": 3}, "shares_of_the_lowest_empty_state_percent": {"Te 5p": 54, "O 2p": 21, "Te 5s": 4, "H 1s": 2, "the rest": 19}}, "ground_state": {"method": "r²SCAN", "program": "our DFT code", "energy_above_hull_meV_per_atom": 9, "magnetic_order": "none"}, "notes_on_the_results": {"notes": ["The highest energy at which K 3p holds most of the states is −11.68 eV, and the next band begins 1.30 eV above that.", "The remaining notes are on the crystal's structure and ground state.", "The crystal's relaxation moved far from the starting structure."]}, "run_times": {"this_property": ["Our DFT code, r²SCAN single point with density of states (12 atoms, 150 k-points, 1,320-point k-mesh for the density of states): 65 s on 16 vCPUs (Intel Xeon)."]}}